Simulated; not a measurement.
{"series": "Core levels after adsorption of O2 on bare silicides and aluminides", "what_changes": "the compound", "about": "These values are gathered from the members' own records, and the series may have further members that aren't given here. A pair of members is compared in the methods that have both. The methods disagree on it if two put it in opposite orders, each by more than any stated margin, and it's otherwise too close to tell if one is within that margin. Signs are counted likewise. A percentage is null where the mean size is within the margin. Agreement between methods doesn't show that they're right.", "quantities": [{"quantity": "O 1s binding energy from the Fermi level, in eV", "methods_and_checks": ["Plane-wave PAW DFT in VASP 6.6.1, as the difference of total energies with and without a core hole, corrected on a surface for the hole's periodic images. Each functional takes the same structure, which r²SCAN+rVV10 in our DFT code relaxed, mostly from a learned potential's proposal. Each element's binding energies are tied to one measured line, so the functionals' agreement on their size shows little, and it's their changes between members that test them. The runs have a frozen core, and on our test molecules r²SCAN's 2p shifts of Al, Si, P and S were on average 6 to 7% larger than all-electron PySCF's, by up to 0.6 eV, and some metals' were off by as large a share or more. A small shift whose initial- and final-state parts nearly cancel can be off by a larger one. A member with unlike atoms of an element gives the sort that its note names. Unless the quantity names an element, that atom can be of another element from one member to the next, as the one that binds comes first. Outside metals each face has its own zero, its vacuum level, so a change of binding energy between faces includes that of their potentials, and spectra wouldn't show it as it stands. Members can differ in their site and coverage, and their own records have the known errors."], "members": [{"member": "bare C54-TiSi₂(001)", "note": "1s of O in O2, bonded to O, and to Ti of the surface; its sort is unchecked against measurements", "r²SCAN": 531.17, "RPBE": 531.14, "PBEsol": 531.31}, {"member": "bare CoSi₂(111), ending in a Si–Co–Si trilayer", "note": "1s of O in O2, bonded to O, and to Si of the surface; its sort is unchecked against measurements", "r²SCAN": 530.78, "RPBE": 530.76, "PBEsol": 530.9}, {"member": "bare NiSi(010), in the setting Pnma, whose b is the shortest axis", "note": "1s of O in O2, bonded to O, and to Si of the surface; its sort is unchecked against measurements", "r²SCAN": 530.87, "RPBE": 530.82, "PBEsol": 530.97}, {"member": "bare RuAl(110)", "note": "1s of O in O2, bonded to O, and to Ru of the surface; its sort is unchecked against measurements", "r²SCAN": 530.84, "RPBE": 530.96, "PBEsol": 531.15}], "agreement": {"margin": 0.1, "all methods": {"on_each_member's_sign": {"agree": 4, "disagree": 0}, "on_each_pair's_order": {"agree": 3, "disagree": 0, "too_close_to_tell": 3}}, "RPBE against r²SCAN": {"on_each_member's_sign": {"agree": 4, "disagree": 0}, "on_each_pair's_order": {"agree": 3, "disagree": 0, "too_close_to_tell": 3}, "mean_difference": 0.005, "mean_absolute_difference_as_percent_of_the_mean_size": 0.0, "mean_absolute_difference_in_changes_between_members_as_percent_of_their_mean_size": 43.3}, "PBEsol against r²SCAN": {"on_each_member's_sign": {"agree": 4, "disagree": 0}, "on_each_pair's_order": {"agree": 3, "disagree": 0, "too_close_to_tell": 3}, "mean_difference": 0.167, "mean_absolute_difference_as_percent_of_the_mean_size": 0.0, "mean_absolute_difference_in_changes_between_members_as_percent_of_their_mean_size": 54.2}}}, {"quantity": "shift from the substrate's own line, of a surface atom that the species has changed, in eV", "methods_and_checks": ["Plane-wave PAW DFT in VASP 6.6.1, as the difference of total energies with and without a core hole, corrected on a surface for the hole's periodic images. Each functional takes the same structure, which r²SCAN+rVV10 in our DFT code relaxed, mostly from a learned potential's proposal. Each element's binding energies are tied to one measured line, so the functionals' agreement on their size shows little, and it's their changes between members that test them. The runs have a frozen core, and on our test molecules r²SCAN's 2p shifts of Al, Si, P and S were on average 6 to 7% larger than all-electron PySCF's, by up to 0.6 eV, and some metals' were off by as large a share or more. A small shift whose initial- and final-state parts nearly cancel can be off by a larger one. A member with unlike atoms of an element gives the sort that its note names. Unless the quantity names an element, that atom can be of another element from one member to the next, as the one that binds comes first. Outside metals each face has its own zero, its vacuum level, so a change of binding energy between faces includes that of their potentials, and spectra wouldn't show it as it stands. Members can differ in their site and coverage, and their own records have the known errors."], "members": [{"member": "bare C54-TiSi₂(001)", "note": "2p3/2 of surface Ti bonded to 8 Si, and to O of the species; its sort is unchecked against measurements", "r²SCAN": 0.84, "RPBE": 0.77, "PBEsol": 0.77}, {"member": "bare CoSi₂(111), ending in a Si–Co–Si trilayer", "note": "2p3/2 of surface Si bonded to 3 Co and 3 Si, and to O of the species; its sort is unchecked against measurements", "r²SCAN": -0.02, "RPBE": -0.06, "PBEsol": -0.06}, {"member": "bare NiSi(010), in the setting Pnma, whose b is the shortest axis", "note": "2p3/2 of surface Si bonded to 4 Ni and Si, and to O of the species; its sort is unchecked against measurements", "r²SCAN": 0.12, "RPBE": 0.06, "PBEsol": 0.06}, {"member": "bare RuAl(110)", "note": "3d5/2 of surface Ru bonded to 6 Al and 4 Ru, and to O of the species; its sort is unchecked against measurements", "r²SCAN": 0.62, "RPBE": 0.57, "PBEsol": 0.57}], "agreement": {"margin": 0.1, "all methods": {"on_each_member's_sign": {"agree": 2, "disagree": 0, "too_close_to_tell": 2}, "on_each_pair's_order": {"agree": 6, "disagree": 0}}, "RPBE against r²SCAN": {"on_each_member's_sign": {"agree": 2, "disagree": 0, "too_close_to_tell": 2}, "on_each_pair's_order": {"agree": 6, "disagree": 0}, "mean_difference": -0.055, "mean_absolute_difference_as_percent_of_the_mean_size": 13.7, "mean_absolute_difference_in_changes_between_members_as_percent_of_their_mean_size": 3.2}, "PBEsol against r²SCAN": {"on_each_member's_sign": {"agree": 2, "disagree": 0, "too_close_to_tell": 2}, "on_each_pair's_order": {"agree": 6, "disagree": 0}, "mean_difference": -0.055, "mean_absolute_difference_as_percent_of_the_mean_size": 13.7, "mean_absolute_difference_in_changes_between_members_as_percent_of_their_mean_size": 3.2}}}]}